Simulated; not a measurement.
{"formula": "SrIrZnGa2", "space_group": "P4/mmm", "property": "relaxed structure and formation energy", "method": {"name": "r²SCAN", "program": "dft", "known_error": "On alloys and other crystals with few anions or none in our tests, it missed measured formation enthalpies by 0.05 eV per atom and volumes by 1.5% on average. Its competing phases and elements may have used any of our builds. Put on one zero, their energies agreed within 0.13 meV per atom in nine of ten, but about one magnetic run in fifty ended in another state."}, "notes": ["A learned potential took the relaxation's first steps, and DFT finished it. No distortion of lower symmetry was looked for, except any that an order of spins or orbitals brings, so the crystal may be unstable against one.", "The values with spin–orbit coupling rest on a further run, with no atom moved and the spins started along c. All the others leave it out.", "The hull is built from a list of measured and predicted phases of these elements, in the same method. Most of those were relaxed by a learned potential and then loosely by DFT, which in a few left the potential's cell as it was.", "In our tests the cohesive energies of 22 transition metals missed by 0.4 eV per atom on average, and a compound carries its elements' errors in proportion.", "The states at the Fermi level are averaged over about 0.1 eV.", "The formation energy is relative to fcc Sr (ferromagnetic in r²SCAN, unlike the real metal; the moments lower that metal by about 8 meV per Sr atom), fcc Ir, hcp Zn and α-Ga.", "Our list of phases has no other structure of this formula, so none was compared."], "caution": "Some of these results are doubtful; see the notes after them.", "structure": {"cell": {"a": 4.771, "c": 4.865}, "sites": [["Sr", "1a", 0, 0, 0], ["Ir", "1d", 0.5, 0.5, 0.5], ["Zn", "1c", 0.5, 0.5, 0], ["Ga", "2e", 0, 0.5, 0.5]], "relaxed_in": "r²SCAN", "before_relaxation": {"source": "a calculated one from the Alexandria database", "space_group": "P4/mmm", "cell": {"a": 4.819, "c": 4.916}, "sites": [["Sr", "1a", 0, 0, 0], ["Ir", "1d", 0.5, 0.5, 0.5], ["Zn", "1c", 0.5, 0.5, 0], ["Ga", "2e", 0, 0.5, 0.5]]}}, "values": {"formation_energy_eV_per_atom": -0.464, "energy_above_hull_meV_per_atom": 87, "cohesive_energy_eV_per_atom": 3.68, "band_gap_eV": 0.0, "states_at_fermi_level_per_eV_per_atom": 0.58, "unenhanced_sommerfeld_coefficient_mJ_per_K2_per_mol_of_atoms": 1.37, "density_g_per_cm3": 7.27, "volume_Å3_per_atom": 22.15, "magnetic_order": "ferromagnetic", "kind_of_order_is_decided_in_this_method": false, "net_moment_μB_per_formula_unit": 0.38, "formation_energy_with_spin_orbit_eV_per_atom": -0.46, "band_gap_with_spin_orbit_eV": 0.0, "dimensions_of_bonding": 3, "is_polar": false, "nearest_neighbours_Å": {"Ir–Ga": 2.39, "Ir–Zn": 2.43, "Sr–Zn": 3.37}, "neighbours": {"Sr": "4 Zn at 3.37 Å and 8 Ga at 3.41 Å [cuboctahedron]", "Ir": "4 Ga at 2.39 Å and 2 Zn at 2.43 Å", "Zn": "2 Ir at 2.43 Å (180° apart) and 4 Sr at 3.37 Å", "Ga": "2 Ir at 2.39 Å (180° apart), 4 Ga at 3.37 Å, 4 Sr at 3.41 Å and 4 Zn at 3.41 Å"}, "lowest_mixture_of_other_formulas": [{"formula": "SrIr2Ga2", "space_group": "Fddd", "share_of_atoms": 0.453, "formation_energy_eV_per_atom": -0.674, "structure_is_by_analogy": true}, {"formula": "SrGa2", "space_group": "P6/mmm", "share_of_atoms": 0.243, "formation_energy_eV_per_atom": -0.602, "structure_is_from": "the Materials Project"}, {"formula": "Sr4Zn51", "space_group": "R-3", "share_of_atoms": 0.216, "formation_energy_eV_per_atom": -0.219, "structure_is_from": "the Materials Project"}, {"formula": "Sr2Ir3Ga9", "space_group": "C2/c", "share_of_atoms": 0.088, "formation_energy_eV_per_atom": -0.584, "structure_is_from": "Alexandria"}], "energy_above_that_mixture_meV_per_atom": 87}, "notes_on_the_results": {"notes": ["Its moments are too faint for the states to be ranked, so the kind of order isn't decided.", "DFT often gives a metal weak moments that the real one lacks, so this one's may not be real.", "Its states at the Fermi level have no value with spin–orbit coupling, since the ground state and the further runs with it and without it don't all have the same net moment, which may or may not be the coupling's doing."]}, "run_times": {"relaxation_and_ground_state": ["The learned potential PET-MAD, first guess at the structure, which DFT may not use (5 atoms): 17 s on 4 vCPUs (AMD EPYC).", "r²SCAN single point, 10 runs: from 8 s (5 atoms, 288 k-points, light settings) to 32 s (10 atoms, 144 k-points, spin-polarised, light settings) on 4 vCPUs, summing to 3.1 min.", "r²SCAN relaxation, 2 runs (5 atoms, 320 k-points, spin-polarised, 4 steps): 16 to 20 s each on 4 vCPUs (AMD EPYC).", "r²SCAN single point with band energies (5 atoms, 768 k-points, bands at 193 k-points, spin-polarised): 13 s on 16 vCPUs (AMD EPYC).", "r²SCAN single point with density of states, 2 runs (5 atoms, 216 k-points, 1,728-point k-mesh for the density of states, spin-polarised): 38 to 43 s each on 4 vCPUs (Intel Xeon).", "r²SCAN+SOC single point with density of states (5 atoms, 216 k-points, 1,728-point k-mesh for the density of states): 26 s on 16 vCPUs (AMD EPYC).", "Together these used 32 vCPU-minutes."]}}